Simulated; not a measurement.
{"formula": "MgGa2Al2", "space_group": "C2/c", "property": "relaxed structure and formation energy", "method": {"name": "r²SCAN", "program": "dft", "known_error": "On alloys and other crystals with few anions or none in our tests, it missed measured formation enthalpies by 0.05 eV per atom and volumes by 1.5% on average. Its competing phases and elements may have used any of our builds. Put on one zero, their energies agreed within 0.13 meV per atom in nine of ten, but about one magnetic run in fifty ended in another state."}, "notes": ["A learned potential took the relaxation's first steps, and DFT finished it. No distortion of lower symmetry was looked for, except any that an order of spins or orbitals brings, so the crystal may be unstable against one.", "The hull is built from a list of measured and predicted phases of these elements, in the same method. Most of those were relaxed by a learned potential and then loosely by DFT, which in a few left the potential's cell as it was.", "The states at the Fermi level are averaged over about 0.1 eV.", "A label such as Ga1 counts that element's sites, in the structure's order.", "The formation energy is relative to hcp Mg, α-Ga and fcc Al."], "values": {"formation_energy_eV_per_atom": 0.033, "energy_above_hull_meV_per_atom": 123, "cohesive_energy_eV_per_atom": 2.88, "band_gap_eV": 0.0, "states_at_fermi_level_per_eV_per_atom": 0.35, "unenhanced_sommerfeld_coefficient_mJ_per_K2_per_mol_of_atoms": 0.84, "density_g_per_cm3": 4.07, "volume_Å3_per_atom": 17.75, "magnetic_order": "none", "dimensions_of_bonding": 3, "is_polar": false, "nearest_neighbours_Å": {"Ga–Al": 2.72, "Mg–Ga": 2.84}, "neighbours": {"Mg": "5 Ga (2 at 2.84, 2 at 2.85 and 1 at 2.88 Å) and 6 Al (2 at 2.98, 2 at 3.05 and 2 at 3.07 Å)", "Ga1": "6 Al (2 at 2.72, 2 at 2.96 and 2 at 3.00 Å), 3 Mg (2 at 2.85 and 1 at 2.88 Å) and 2 Ga at 2.87 Å", "Ga2": "4 Al (2 at 2.72 and 2 at 2.93 Å), 2 Mg at 2.84 Å and 4 Ga (2 at 2.85 and 2 at 2.87 Å)", "Al": "5 Ga at 2.72 to 3.00 Å, 4 Al (1 at 2.75, 2 at 2.87 and 1 at 2.91 Å) and 3 Mg (1 at 2.98, 1 at 3.05 and 1 at 3.07 Å) [anticuboctahedron]"}, "shortest_distances_of_other_pairs_Å": {"Mg–Mg": 3.81}, "lowest_mixture_of_other_formulas": [{"formula": "MgGa2", "space_group": "P6_3/mmc", "share_of_atoms": 0.6, "formation_energy_eV_per_atom": -0.149, "structure_is_from": "the Materials Project"}, {"formula": "Al", "share_of_atoms": 0.4}], "energy_above_that_mixture_meV_per_atom": 123}, "structure": {"cell": {"a": 7.459, "b": 12.714, "c": 4.93, "beta": 130.6}, "sites": [["Mg", "4e", 0, 0.15, 0.25], ["Ga", "4e", 0, 0.3768, 0.25], ["Ga", "4e", 0, 0.7385, 0.25], ["Al", "8f", 0.2431, 0.058, 0.9918]], "relaxed_in": "r²SCAN", "before_relaxation": {"source": "a calculated one from the Alexandria database", "space_group": "C2/c", "cell": {"a": 7.254, "b": 13.083, "c": 4.966, "beta": 128.46}, "sites": [["Mg", "4e", 0, 0.1527, 0.25], ["Ga", "4e", 0, 0.3781, 0.25], ["Ga", "4e", 0, 0.7378, 0.25], ["Al", "8f", 0.2408, 0.0569, 0.9894]]}}, "notes_on_the_results": {"notes": ["Another structure of this formula, one built by analogy with a form of CaGa₂Al₂, in space group I4/mmm, lies 65 meV per atom below the crystal. That structure has a formation energy of −0.032 eV per atom and 18.6 Å³ per atom, and is listed with 5 atoms in its primitive cell. On its own mesh of k-points, that structure's gap is zero in r²SCAN.", "No lower state came from starting with parallel or opposed spins."]}, "run_times": {"relaxation_and_ground_state": ["The learned potential PET-MAD, first guess at the structure, which DFT may not use (10 atoms): 11 s on 4 vCPUs (AMD EPYC).", "r²SCAN single point, 2 runs (10 atoms): 8 s (168 k-points, light settings) and 12 s (63 k-points, spin-polarised) on 4 vCPUs (Intel Xeon).", "r²SCAN single point, 7 runs (spin-polarised, light settings): from 5 s to 22 s (both of those: 10 atoms, 168 k-points) on 16 vCPUs, summing to 87 s.", "r²SCAN relaxation, 3 runs (10 atoms): from 11 s (216 k-points, 14 steps) to 20 s (480 k-points, 4 steps) on 16 vCPUs, summing to 43 s.", "r²SCAN single point with band energies (10 atoms, 240 k-points, bands at 378 k-points): 15 s on 16 vCPUs (Intel Xeon).", "Together these used 41 vCPU-minutes."]}}